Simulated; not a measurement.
{"formula": "BaNiSi", "space_group": "Pnma", "property": "band gap", "method": {"name": "HSE06, without phonons or spin–orbit coupling", "program": "dft", "known_error": "In our tests HSE06 closed several narrow gaps, of up to 0.3 eV, and an optical one of 0.75 eV. A zero can also be false where the real crystal has a lower symmetry."}, "structure": {"cell": {"a": 6.02, "b": 4.107, "c": 11.966}, "sites": [["Ba", "4c", 0.1149, 0.25, 0.1503], ["Ni", "4c", 0.095, 0.25, 0.4579], ["Si", "4c", 0.3786, 0.25, 0.887]], "relaxed_in": "r²SCAN", "starting_structure": "a guess, made by putting other elements into another crystal's structure, and relaxing or resizing it with learned potentials"}, "values": {"band_gap_eV": 0.0}, "ground_state": {"method": "r²SCAN", "program": "dft", "energy_above_hull_meV_per_atom": 13, "band_gap_eV": 0.0, "magnetic_order": "none"}, "notes_on_the_results": {"notes": ["The remaining notes are on the crystal's structure and ground state.", "The crystal lies 13 meV per atom above another structure of this formula, one from our own calculations in space group C2/m."]}, "run_times": {"this_property": ["HSE06 single point with band energies (12 atoms, 64 k-points, bands at 5 k-points): 35 s on 16 vCPUs (AMD EPYC)."]}}